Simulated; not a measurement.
{"molecule": "SnCl3(acac)", "what": "The cross section and rate for the ionisation of (acetylacetonato)trichlorotin by electrons, with its polarisability, in the gas", "formula": "C5H7Cl3O2Sn", "ligands": {"acac": "acetylacetonato"}, "about": "Each species is calculated as one molecule in vacuum, in its lowest form found. Molecules are chosen to fill series, and some have never been made.", "series": ["The ions of MCl3(acac), in the gas", "The ions of SnCl3X, in the gas"], "method": {"structure": "The lowest form found of the neutral, a singlet, from starts that the learned potential OrbMol-v2 proposed. It was relaxed in ωB97X-D3(BJ), in PySCF.", "cross_section": "The binary-encounter-Bethe (BEB) model of Kim and Rudd (Phys. Rev. A 50, 3954), a formula with no fitted constant, on the binding and kinetic energies of Hartree–Fock orbitals from PySCF 2.15.1. Those are in def2-TZVP. The level with the largest share (98%) of the orbital that ωB97X-D3(BJ)'s ion lacks is moved to ωB97M-V's vertical ionisation energy, as is any that lies above that, and the others keep Hartree–Fock's energies, which are often too deep. The rates depend strongly on those levels, so they're rougher than the peak. It's the total over all the ions that a collision gives, but leaves out excitation followed by autoionisation. Orbitals of like energies are listed together. Atoms beyond Ne have that basis uncontracted, and SBKJC core potentials, after Huo and Kim (Chem. Phys. Lett. 319, 576). Ionisation from those cores is left out.", "on_G₀W₀'s_levels": "The same sum, on ωB97X-D3(BJ)'s orbitals in that basis, with their binding energies from PySCF's G₀W₀ (density-fitted, by analytic continuation), and with no level moved. Each estimates a band of the photoelectron spectrum, without spin–orbit coupling, though beyond about 20 eV a real band often breaks up into satellites. Levels that DFT puts deeper than 40 eV only keep DFT's energies, and are marked so. A level's make-up is Löwdin's, in the free atoms' orbitals.", "dipole_and_polarisability": "ωB97M-V without its VV10 term, in PySCF, with all electrons in x2c-TZVPPall and diffuse functions. The polarisability is the electronic part alone, from the dipole in small static fields."}, "checks_against_measurements": ["On 13 measured peak cross sections of main-group molecules (etchants, CO2 and halides of Si, Ga, Ge and Sn), BEB on Hartree–Fock's levels is off by a mean of 1.54 Å² (20.6%), and it misses the limits that were set beforehand (20% in values, 50% in their differences, and 85% of those with the right sign). Its mean signed error is -9.8%, and its largest is 3.71 Å². Its differences between related molecules are 38% off, and 10 of the 11 that are clearly not zero have the right sign. On those 13, BEB on G₀W₀'s levels is off by 22.7%, and misses the limits too. On 7 more (alcohols, oxides of nitrogen and C2H2), which are too few to judge, the two are off by 12.5% and 20.6%, or 16.1% and 19.5% with a rough value for SiMe4.", "The rates, and the cross sections away from the peak, aren't checked.", "On 240 measured photoelectron bands up to 20 eV, of 50 small closed-shell molecules with no metal (matched in order), G₀W₀ is off by a mean of 0.24 eV (1.6%) and at most 1.0 eV, which passes the limit of 3% that was set beforehand. On 58 measured first bands of closed shells, many with heavy atoms, G₀W₀ is off by a mean of 0.15 eV (1.3%) and at most 0.5 eV, which passes the limit of 3% that was set beforehand. Radicals' aren't checked.", "On 16 measured polarisabilities (of hydrides, halides, three metallocenes and OsO4), ωB97M-V is off by a mean of 0.31 Å³ (3.6%), which passes the limit of 6% that was set beforehand, as do its trends. It had no case like this one, so this counts as unchecked."], "vertical_ionisation_energy_eV": {"ωB97M-V": 9.65, "PBE0-D3(BJ)": 9.51, "r²SCAN-D4": 9.27, "B2GP-PLYP-D3(BJ)": 9.7}, "Hartree–Fock_orbitals_[binding_eV,kinetic_eV,electrons]": [[10.5, 37.1, 2, "moved to the ionisation energy"], [11.8, 24.7, 4], [12.3, 27.3, 2], [12.6, 24.3, 4], [12.6, 38.2, 2], [12.8, 31.3, 2], [13.3, 33.9, 2], [14.1, 23.3, 2], [14.6, 47.1, 2], [15.1, 43.8, 2], [15.6, 33.4, 4], [16.0, 35.8, 2], [16.2, 28.6, 2], [17.2, 30.4, 2], [17.2, 34.1, 2], [17.5, 45.2, 2], [18.0, 34.8, 2], [19.3, 38.3, 2], [19.9, 48.0, 2], [22.1, 45.8, 2], [23.0, 47.4, 2], [27.1, 37.6, 2], [28.6, 27.7, 4], [29.1, 14.5, 2], [29.5, 17.3, 2], [30.2, 41.1, 2], [38.8, 69.7, 4], [307.7, 435.9, 10], [560.5, 794.4, 4]], "BEB_cross_section_Å²": {"10 eV": 0.0445, "12 eV": 0.355, "15 eV": 2.54, "20 eV": 7.77, "30 eV": 15.9, "50 eV": 23.0, "70 eV": 24.8, "100 eV": 24.3, "200 eV": 19.5, "500 eV": 11.5, "1000 eV": 6.98}, "its_peak": {"eV": 78, "Å²": 24.9}, "BEB_rate_coefficient_for_Maxwellian_electrons_m³_per_s": {"kT = 2 eV": {"value": 3.8e-16, "with_the_methods'_highest_and_lowest_ionisation_energies": [3.7e-16, 4.2e-16]}, "kT = 3 eV": {"value": 3.6e-15, "with_the_methods'_highest_and_lowest_ionisation_energies": [3.6e-15, 3.8e-15]}, "kT = 5 eV": {"value": 2.7e-14, "with_the_methods'_highest_and_lowest_ionisation_energies": [2.7e-14, 2.8e-14]}, "kT = 10 eV": {"value": 1.6e-13, "with_the_methods'_highest_and_lowest_ionisation_energies": [1.6e-13, 1.6e-13]}}, "on_G₀W₀'s_levels": {"G₀W₀_levels_[binding_eV,kinetic_eV,electrons,make-up]": [[9.9, 41.8, 2, "59% C 2p, 31% O 2p"], [11.0, 26.9, 2, "92% Cl 3p"], [11.1, 30.7, 2, "84% Cl 3p"], [11.2, 48.9, 2, "43% O 2p, 35% Cl 3p"], [11.6, 27.9, 2, "88% Cl 3p"], [11.8, 23.6, 4, "97% Cl 3p"], [11.9, 27.2, 2, "85% Cl 3p"], [12.4, 29.1, 2, "75% Cl 3p"], [12.8, 49.2, 2, "52% O 2p"], [13.2, 25.1, 2, "69% Cl 3p"], [13.6, 45.3, 2, "48% O 2p, 29% C 2p"], [14.4, 33.6, 4, "45% C 2p, 26% H 1s"], [14.7, 37.6, 2, "34% C 2p, 21% O 2p"], [15.1, 30.3, 2, "55% C 2p, 33% H 1s"], [15.6, 43.8, 2, "53% C 2p, 30% O 2p"], [15.8, 33.3, 2, "54% C 2p, 22% O 2p"], [15.9, 28.0, 2, "33% C 2p, 28% Cl 3p"], [16.3, 33.7, 2, "51% C 2p, 27% O 2p"], [17.3, 37.1, 2, "49% C 2p, 21% O 2p"], [17.7, 48.3, 2, "42% O 2p, 38% C 2p"], [19.7, 43.8, 2, "43% O 2p"], [20.3, 47.6, 2, "34% C 2p, 27% C 2s"], [23.6, 38.5, 2, "43% C 2s, 31% C 2p"], [24.5, 23.5, 2, "59% Cl 3s"], [24.5, 33.1, 2, "32% C 2s, 31% Cl 3s"], [24.6, 14.6, 2, "86% Cl 3s"], [25.2, 26.8, 2, "52% Cl 3s, 20% C 2s"], [25.7, 32.5, 2, "34% C 2s, 29% Cl 3s"], [32.7, 70.1, 4, "57% O 2s"], [281.5, 435.4, 10, "99% C 1s", "DFT's"], [524.1, 793.8, 4, "100% O 1s", "DFT's"]], "BEB_cross_section_Å²": {"10 eV": 0.0082, "12 eV": 0.621, "15 eV": 3.71, "20 eV": 10.1, "30 eV": 19.3, "50 eV": 26.9, "70 eV": 28.5, "100 eV": 27.8, "200 eV": 22.0, "500 eV": 12.8, "1000 eV": 7.76}, "its_peak": {"eV": 74, "Å²": 28.6}, "BEB_rate_coefficient_for_Maxwellian_electrons_m³_per_s": {"kT = 2 eV": 5.3e-16, "kT = 3 eV": 5e-15, "kT = 5 eV": 3.5e-14, "kT = 10 eV": 1.9e-13}, "agreement": "Its first level, at 9.92 eV, is 3% above ωB97M-V's vertical ionisation energy. Its peak is 15% above that on Hartree–Fock's levels, and its rate at kT = 3 eV is 36% above theirs."}, "in_ωB97M-V": {"dipole_moment_D": 7.06, "mean_polarisability_Å³": 22.0}, "atoms_in_ωB97X-D3(BJ)_Å": "Sn 0.000 0.000 0.000; Cl -1.497 -1.524 0.837; Cl 0.160 1.338 1.888; Cl 2.224 -0.538 -0.267; C -0.032 -1.421 -4.147; C -0.169 -0.434 -3.024; O -0.344 -0.940 -1.869; C -0.121 0.953 -3.278; C -0.350 1.917 -2.301; C -0.429 3.374 -2.651; O -0.534 1.671 -1.042; H 0.886 -2.007 -3.980; H 0.015 -0.936 -5.130; H -0.878 -2.124 -4.113; H 0.030 1.286 -4.303; H -0.286 3.553 -3.724; H 0.335 3.919 -2.075; H -1.411 3.761 -2.336", "run_times": ["ωB97X-D3(BJ) relaxations of a neutral species, with its vibrations, and its single points in four functionals and with spin–orbit coupling, and its ions at that structure, its Hartree–Fock orbitals and its dipole in small fields, in PySCF (18 atoms): 1,423 s on 16 vCPUs (AMD EPYC).", "ωB97X-D3(BJ) single points of a neutral and its cation, with the neutral's Hartree–Fock orbitals and G0W0 levels, in PySCF (18 atoms): 349 s on 16 vCPUs (Intel Xeon)."]}